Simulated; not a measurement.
{"formula": "Hf3NbZn12", "space_group": "P4/mmm", "property": "optical response and colour of a metal", "method": {"name": "r²SCAN", "program": "dft", "known_error": "In our tests on 21 metals, its reflectance near 633 nm missed the measured one by 4 percentage points in the median, but by 19 to 28 in copper, TiN and AuAl₂, and in an earlier test by 38 in VN."}, "notes": ["The spectrum is that of independent particles, without local fields or spin–orbit coupling. The free electrons' damping isn't calculated, but taken as 0.1 eV. The transitions between bands are smeared by 0.1 eV, and their lifetimes, which would smooth peaks and dips, are left out.", "A reflectance is a flat surface's at normal incidence, and the colour is that of its mirror reflection in daylight. They and ε are means over polarisations. The film is free-standing and has that mean ε, and the sunlight is AM1.5G. The sphere is far smaller than the wavelength, and a value for a range is a mean over photon energy.", "The lowest plasmon is taken as the first energy at which ε₁ rises through zero with an ε₂ under 2, or under 5 if that zero is sharp. The strongest peak of energy loss can lie far higher. Over 8 eV ε₁ often grazes zero, so the plasmon can be many eV wide, and another zero could have counted. Its energy hasn't been tested against measurement."], "structure": {"cell": {"a": 3.964, "c": 15.967}, "sites": [["Hf", "1a", 0, 0, 0], ["Hf", "2g", 0, 0, 0.2537], ["Nb", "1b", 0, 0, 0.5], ["Zn", "1c", 0.5, 0.5, 0], ["Zn", "1d", 0.5, 0.5, 0.5], ["Zn", "2h", 0.5, 0.5, 0.2529], ["Zn", "4i", 0, 0.5, 0.1267], ["Zn", "4i", 0, 0.5, 0.38]], "relaxed_in": "r²SCAN", "starting_structure": "a calculated one from the Alexandria database"}, "values": {"unscreened_plasma_energy_of_free_electrons_eV": 4.28, "least_unscreened_plasma_energy_over_polarisations_eV": 3.79, "polarisation_of_plasmon_and_onset": "across c", "lowest_plasmon_eV": 14.65, "interband_onset_eV": null, "reflectance_percent": {"450 nm": 41, "550 nm": 41, "633 nm": 50, "650 nm": 51}, "permittivity_at_633_nm": {"ε1": -2.2, "ε2": 12}, "interband_ε2": {"0.5 eV": 43, "0.75 eV": 29, "1 eV": 25, "1.25 eV": 25, "1.5 eV": 20, "2 eV": 12, "3 eV": 11, "5 eV": 13}, "plasmonic_quality_−ε1/ε2_at_633_nm": 0.18, "colour_CIELAB": {"L*": 72, "a*": 5, "b*": 2, "C*": 5}, "sunlight_absorbed_by_an_opaque_piece_percent": 44, "daylight_through_a_10_nm_film_percent": 37, "width_of_hyperbolic_range_eV": 0.0, "absorption_of_a_small_sphere_in_water_um2_per_um3": {"400 to 700 nm": 19, "700 to 1350 nm": 6.6}, "mean_interband_ε2_from_800_to_2500_nm": 27}, "ground_state": {"method": "r²SCAN", "program": "dft", "energy_above_hull_meV_per_atom": 21, "magnetic_order": "none"}, "notes_on_the_results": {"notes": ["The free electrons' plasma energy is 4.28 eV (4.5 across c and 3.8 along c). The plasmon is given for light polarised across c, where the crystal conducts best. That polarisation's ε₁ first rises through zero at 2.17 eV, but with an ε₂ of 11 that is too damped to count as a plasmon. The lowest zero that is sharp, or has little loss, is the plasmon at 14.65 eV.", "Up to 8 eV, the mean ε₂ of the transitions between bands has a local peak of 13 at 5.1 eV. For light polarised across c, the ε₂ of the transitions between bands is already over 1 at 0.3 eV, the lowest energy that is looked at, so no onset is given. A clear window, in which it stays under 1 just above the plasmon, is looked for only where the plasmon lies under 5 eV.", "At 633 nm, depending on the polarisation, it reflects 51% across c and 48% along c, a contrast of 3 points.", "The absorption of a small sphere of it in water has no strong, clear peak between 0.5 and 5 eV. The sphere's plasmon needs ε₁ near −3.5 and a small ε₂.", "From 2.04 eV to 2.17 eV, ε₁ is negative for one polarisation and positive for another. But to count as hyperbolic it has to be larger in size than ε₂ in both, and no such range is 0.05 eV wide. Within that stretch it comes nearest at 2.10 eV, where ε is −0.87 + 11i across c and 0.86 + 12i along c."]}, "run_times": {"this_property": ["r²SCAN single point with independent-particle optics (16 atoms, 256 k-points, 128-point k-mesh for the optics, 218 bands, k·p interpolation between the k-points): 3.7 min on 4 vCPUs (AMD EPYC)."]}}